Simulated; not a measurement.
{"formula": "HfZrO4", "space_group": "Cmmm", "property": "a dopant's or impurity's charge states, levels and formation energy", "of": {"defect": "Be on Hf's site"}, "series": ["Guests on Hf's site in HfZrO4 (Cmmm)", "Be on Hf's site in different crystals"], "results": {"r²SCAN": {"method": {"name": "r²SCAN supercell at one k-point, searched from several starting structures in PBEsol, corrected for its size, and set against HSE06's band edges, with the energies of the states that are stable or nearly so from a larger supercell of 144 atoms", "program": "VASP 6.6.1 for the supercells and the alignment of the band edges, and our DFT code for the host's permittivities, gap in HSE06 and competing phases, with our own scripts for the search, the relaxations and the size correction", "known_error": "As it's run here, against 16 measured levels of s and p elements on a site (12 in Si or Ge), this method was 0.09 eV off on average, or 7% of the gap (34% at worst), where guessing mid-gap is 31% off. That passed our mark. It gave no value for 2 more. The tests of the method as it's run here weren't blind: the calculation, and our rules for which values count, were refined after results on those cases had been seen, though nothing was fitted to them. Formation energies were checked only for 8 interstitial 3d metals in Si, and were 0.43 eV (16%) from measured ones on average, and mostly too low.", "formation_energies": "They are VASP's, all lowered by 0.18 eV, which is our DFT code's difference from it on single points at a charge of −2, each with its own elements. That is because VASP's PAW files here are lighter. At a charge of +1 the shifted energy still lies about 0.19 eV above our DFT code's."}, "values": {"host_band_gap_in_HSE06_eV": 5.3, "stable_charges": null, "transition_levels": [{"charges": "+2/+1", "above_valence_band_eV": 1.01, "below_conduction_band_eV": 4.28}, {"charges": "+1/0", "above_valence_band_eV": null, "below_conduction_band_eV": null}, {"charges": "0/-2", "above_valence_band_eV": null, "below_conduction_band_eV": null}], "formation_energy_with_fermi_level_at_valence_band_top_eV": {"+2": 2.81, "+1": 3.82, "0": null, "-2": 6.95}, "formation_energy_with_fermi_level_in_mid_gap_eV": 1.65, "growth_for_these_energies": {"favours_the_defect": "most", "chemical_potentials_from_elements_at_0_K_eV": {"Be": -4.85, "Hf": -9.21}, "in_equilibrium_with": ["the phases into which the crystal would decompose, in its place", "O₂ gas at 1000 K and 1 bar", "solid BeO from the Materials Project", "solid HfO₂ from the Materials Project"]}, "unpaired_electrons": {"+2": 0, "+1": 1, "0": 0, "-2": 0}}, "bader_charges": {"method": "Bader's partition of r²SCAN's density in our DFT code, on VASP's structures and spins, in units of e. They are usually much smaller than formal charges.", "by_the_cell's_charge": {"+2": {"guest": 1.76, "atom_that_it_replaces": 2.75, "nearest_neighbours": [{"element": "O", "count": 4, "mean_charge": -1.14, "in_the_perfect_crystal": -1.37}]}, "+1": {"guest": 1.77, "atom_that_it_replaces": 2.75, "nearest_neighbours": [{"element": "O", "count": 3, "mean_charge": -1.48, "in_the_perfect_crystal": -1.37}]}, "−2": {"guest": 1.77, "atom_that_it_replaces": 2.75, "nearest_neighbours": [{"element": "O", "count": 3, "mean_charge": -1.49, "in_the_perfect_crystal": -1.37}]}}}, "second_code": {"method": "Our DFT code repeated the stable states in r²SCAN as single points on VASP's structures and spins, with its own PAW files and its own energies of the elements. It then searched each for a lower electronic state, with the spin free and the atoms held. The structures, the band edges, any change in a larger supercell and any hydrogen-like estimate are taken from the first calculation, so those aren't checked.", "levels_above_valence_band": {"(+2/+1)": {"VASP_eV": 1.01, "dft_eV": 1.01, "difference_as_percent_of_the_gap": 0.0}}, "formation_energy_from_the_elements_in_mid_gap": {"VASP_eV": 6.19, "dft_eV": 6.01, "difference_as_percent": -2.9}, "search_by_charge": {"+2": "It found no state more than 0.05 eV lower.", "+1": "It found no state more than 0.05 eV lower.", "−2": "It found no state more than 0.05 eV lower."}}, "g0w0": {"method": "Our DFT code ran G₀W₀ from r²SCAN, without spin–orbit coupling, on the host's own cell, with a k-mesh of 5×3×3, and on the defect's closed shells, with the supercell's 72 sites and one k-point. A closed shell's quasiparticle gives the level with the atoms held, and our own code corrects that for the cell's size, taking its charge as a point. VASP's energy of the relaxation that follows is added where an electron leaves, and subtracted where one arrives. A level that takes several electrons at once is the mean of its steps. These levels weren't converged in the cell's size or checked against measurements, and a d or f level can depend strongly on the functional from which G₀W₀ starts.", "host's_gap_eV": 5.73, "levels": {"(+2/+1)": {"r²SCAN's_level_as_percent_of_HSE06's_gap": 19, "G₀W₀'s_level_above_its_valence_band_eV": 1.38, "as_percent_of_its_gap": 24, "steps": [{"from_charge": 2, "to_charge": 1, "G₀W₀'s_level_with_the_atoms_held_eV": 4.65, "r²SCAN's_relaxation_energy_eV": 3.24, "change_in_a_larger_supercell_eV": -0.03}]}}}}, "HSE06": {"method": {"name": "HSE06 supercell at one k-point, with the atoms relaxed from where r²SCAN left them after a search in PBEsol, and corrected for its size, with r²SCAN's changes of energy in a larger supercell of 144 atoms", "program": "Our DFT code, after the semilocal runs in VASP 6.6.1, with our own scripts for the search, the relaxations and the size correction", "known_error": "As it's run here, against 18 measured levels of s and p elements on a site (13 in Si or Ge), this method was 0.08 eV off on average, or 9% of the gap (36% at worst), and mostly too high, where guessing mid-gap is 32% off. That passed our mark. The tests of the method as it's run here weren't blind: the calculation, and our rules for which values count, were refined after results on those cases had been seen, though nothing was fitted to them."}, "values": {"host_band_gap_eV": 5.36, "stable_charges": null, "transition_levels": [{"charges": "+2/+1", "above_valence_band_eV": 1.12, "below_conduction_band_eV": 4.24}, {"charges": "+1/-2", "above_valence_band_eV": null, "below_conduction_band_eV": null}]}}, "DD-RSH-CAM": {"method": {"name": "DD-RSH-CAM supercell at one k-point, with the atoms relaxed from where r²SCAN left them after a search in PBEsol, and corrected for its size, with r²SCAN's changes of energy in a larger supercell of 144 atoms", "program": "Our DFT code, after the semilocal runs in VASP 6.6.1, with our own scripts for the search, the relaxations and the size correction", "known_error": "As it's run here, against 16 measured levels of s and p elements on a site (13 in Si or Ge), this method was 0.10 eV off on average, or 10% of the gap (42% at worst), and mostly too high, where guessing mid-gap is 31% off. That passed our mark. It gave no value for 2 more. The tests of the method as it's run here weren't blind: the calculation, and our rules for which values count, were refined after results on those cases had been seen, though nothing was fitted to them."}, "values": {"host_band_gap_eV": 6.52, "stable_charges": null, "transition_levels": [{"charges": "+2/+1", "above_valence_band_eV": 1.79, "below_conduction_band_eV": 4.73}, {"charges": "+1/-2", "above_valence_band_eV": null, "below_conduction_band_eV": null}]}}}, "agreement": "This defect has no settled list of stable charges in r²SCAN, HSE06 or DD-RSH-CAM, so the functionals aren't compared on those, or on whether it has donor or acceptor levels. The one level that can be compared is (+2/+1): r²SCAN, HSE06 and DD-RSH-CAM put it 19%, 21% and 27% of the way up their gaps, and differ by 8% of the gap. Levels that aren't settled in r²SCAN, HSE06 and DD-RSH-CAM are left out of this comparison, and may differ more. These results aren't independent: the hybrids start from r²SCAN's structures and spins, or from each other's, and try no other charge, and r²SCAN takes HSE06's band edges.", "formation_energy_from_the_elements_in_mid_gap": {"about": "The guest comes from its element at 0 K, and any atom that it replaces returns to its own, so no compound limits their chemical potentials. The Fermi level is in the middle of HSE06's gap, and each method has its own lowest charge there. The elements have r²SCAN's structures and magnetic orders in each method, but for weak moments and moves worth under 0.05 eV, and any change that r²SCAN found in a larger supercell is added in each. Unless it's noted otherwise, the r²SCAN and rev-vdW-DF2 values are VASP's, shifted by our DFT code's difference from it on single points in r²SCAN. The HSE06 value comes from the same code and supercells as its levels, with no dispersion forces. The rev-vdW-DF2 value comes from single points in VASP on r²SCAN's structures and spins, at each charge within 0.5 eV of the lowest in r²SCAN. HSE06's and rev-vdW-DF2's formation energies haven't been checked against measurements. HSE06's value rests on elemental Hf, and a hybrid is poorly suited to a metal with partly filled d bands.", "r²SCAN": {"program": "VASP, shifted towards our DFT code", "charge": -2, "energy_eV": 6.01}, "HSE06": {"program": "our DFT code", "charge": -2, "energy_eV": 5.99, "by_charge_with_fermi_level_at_valence_band_top_eV": {"−2": 11.35}}, "rev-vdW-DF2": {"program": "VASP, shifted towards our DFT code", "charge": -2, "energy_eV": 5.41}, "agreement": {"on_the_sign": "they agree", "spread_eV": 0.6, "spread_as_percent_of_the_mean_size": 10}}, "explaining_quantities": {"about": "These are for the first supercell, and the charges that came out stable, except those whose energy is only an estimate. Each functional relaxes from the last one's structure, and stops once it's predicted to gain under 8 meV more (16 in r²SCAN, after its first step), so distances may be a few hundredths of an Å off its own minimum, or still the last one's. One k-point can split bonds that should be equal, by as much as 6% for a soft centre in a narrow gap, and so a splitting of that size doesn't show a real distortion. A guest's move off its site may be false too. Orbitals are Kohn–Sham ones at the supercell's one k-point, which misses the band edges, and count from that functional's own valence-band top with no correction for the cell's charge, so they aren't transition levels. The nearest atoms needn't all be bonded.", "host_band_edges_on_r²SCAN's_structure_with_the_mean_potentials_aligned": {"r²SCAN": {"valence_band_top_eV": 0.0, "conduction_band_bottom_eV": 4.17}, "HSE06": {"valence_band_top_eV": -0.7, "conduction_band_bottom_eV": 4.59}}, "host_static_permittivity_in_r²SCAN_principal_values": [27.3, 30.3, 32.2], "r²SCAN": {"moments_and_shares": "within VASP's atomic spheres", "nearest_atoms_of_the_replaced_atom_Å": {"O": [2.08, 2.08, 2.09, 2.09, 2.09, 2.09]}, "by_charge": {"+2": {"is_settled": false, "nearest_atoms_Å": {"O": [1.59, 1.63, 1.66, 1.76, 2.59], "Hf": [2.59]}, "guest_off_its_site_Å": 0.85, "largest_move_of_a_host_atom_Å": 1.76, "the_cell's_moment_μB": 0, "highest_filled_orbital": {"eV": -0.1, "percent_on_the_guest": 0}, "lowest_empty_orbital": {"eV": 2.98, "percent_on_the_guest": 1}}, "+1": {"is_settled": false, "nearest_atoms_Å": {"O": [1.57, 1.61, 1.62, 2.57, 2.9, 2.94]}, "guest_off_its_site_Å": 1.16, "largest_move_of_a_host_atom_Å": 1.29, "the_cell's_moment_μB": 1, "moment_on_the_guest_μB": 0.0, "highest_filled_orbital": {"eV": 0.14, "percent_on_the_guest": 0}, "lowest_empty_orbital": {"eV": 1.53, "percent_on_the_guest": 0}}, "-2": {"is_settled": false, "no_atom_moved_in_this_functional": true, "nearest_atoms_Å": {"O": [1.58, 1.62, 1.62, 2.71, 2.96, 3.06]}, "guest_off_its_site_Å": 1.06, "largest_move_of_a_host_atom_Å": 0.33, "the_cell's_moment_μB": 0, "highest_filled_orbital": {"eV": -0.09, "percent_on_the_guest": 0}, "lowest_empty_orbital": {"eV": 4.36, "percent_on_the_guest": 0}}}}, "HSE06": {"moments_and_shares": "Hirshfeld's and Voronoi's, in our DFT code", "nearest_atoms_of_the_replaced_atom_Å": {"O": [2.09, 2.09, 2.1, 2.1, 2.1, 2.1]}, "by_charge": {"+2": {"is_settled": false, "nearest_atoms_Å": {"O": [1.58, 1.63, 1.65, 1.76, 2.56], "Hf": [2.59]}, "guest_off_its_site_Å": 0.84, "largest_move_of_a_host_atom_Å": 1.78, "the_cell's_moment_μB": 0, "highest_filled_orbital": {"eV": -0.1, "percent_on_the_guest": 0}, "lowest_empty_orbital": {"eV": 5.1, "percent_on_the_guest": 1}}, "+1": {"is_settled": false, "nearest_atoms_Å": {"O": [1.57, 1.61, 1.61, 2.54, 2.91, 2.96]}, "guest_off_its_site_Å": 1.19, "largest_move_of_a_host_atom_Å": 1.31, "the_cell's_moment_μB": 1, "moment_on_the_guest_μB": 0.0, "highest_filled_orbital": {"eV": 0.17, "percent_on_the_guest": 0}, "lowest_empty_orbital": {"eV": 3.22, "percent_on_the_guest": 0}}, "-2": {"is_settled": false, "nearest_atoms_Å": {"O": [1.59, 1.62, 1.62, 2.7, 2.99, 3.05]}, "guest_off_its_site_Å": 1.07, "largest_move_of_a_host_atom_Å": 0.3, "the_cell's_moment_μB": 0, "highest_filled_orbital": {"eV": -0.11, "percent_on_the_guest": 0}, "lowest_empty_orbital": {"eV": 5.51, "percent_on_the_guest": 0}}}}, "DD-RSH-CAM": {"moments_and_shares": "Hirshfeld's and Voronoi's, in our DFT code", "nearest_atoms_of_the_replaced_atom_Å": {"O": [2.09, 2.09, 2.09, 2.09, 2.1, 2.1]}, "by_charge": {"+2": {"is_settled": false, "nearest_atoms_Å": {"O": [1.58, 1.62, 1.65, 1.76, 2.57], "Hf": [2.58]}, "guest_off_its_site_Å": 0.85, "largest_move_of_a_host_atom_Å": 1.81, "the_cell's_moment_μB": 0, "highest_filled_orbital": {"eV": -0.09, "percent_on_the_guest": 0}, "lowest_empty_orbital": {"eV": 6.53, "percent_on_the_guest": 1}}, "+1": {"is_settled": false, "nearest_atoms_Å": {"O": [1.57, 1.61, 1.61, 2.53, 2.93, 3.0]}, "guest_off_its_site_Å": 1.21, "largest_move_of_a_host_atom_Å": 1.38, "the_cell's_moment_μB": 1, "moment_on_the_guest_μB": 0.0, "highest_filled_orbital": {"eV": 0.08, "percent_on_the_guest": 0}, "lowest_empty_orbital": {"eV": 4.94, "percent_on_the_guest": 1}}, "-2": {"is_settled": false, "nearest_atoms_Å": {"O": [1.59, 1.62, 1.62, 2.69, 3.04, 3.09]}, "guest_off_its_site_Å": 1.08, "largest_move_of_a_host_atom_Å": 0.33, "the_cell's_moment_μB": 0, "highest_filled_orbital": {"eV": -0.11, "percent_on_the_guest": 0}, "lowest_empty_orbital": {"eV": 6.67, "percent_on_the_guest": 0}}}}}, "structure": {"host": {"relaxed_in": "r²SCAN", "relaxed_by": "our DFT code", "cell": {"a": 6.855, "b": 6.871, "c": 3.238}, "sites": [["Hf", "2a", 0, 0, 0], ["Zr", "2c", 0.5, 0, 0.5], ["O", "4g", 0.3043, 0, 0], ["O", "4j", 0, 0.1935, 0.5]], "starting_structure": "a calculated one from the Materials Project"}, "defect_in_r²SCAN": {"supercell_vectors_Å": [[6.855, -6.871, 0.0], [-6.855, -6.871, 0.0], [0.0, 0.0, -9.715]], "the_16_nearest_atoms_from_the_guest_by_charge_Å": {"+2, not settled": [["O", -1.48, 0.04, -0.58], ["O", 0.41, -1.24, 0.99], ["O", 0.45, 1.31, 0.91], ["O", 1.17, 0.0, -1.32], ["Hf", 0.57, 0.09, 2.52], ["O", 0.75, -1.13, -2.2], ["O", 2.53, -0.11, -0.86], ["O", -1.52, 0.07, 2.63], ["Zr", -2.88, 0.04, 1.02], ["Zr", 0.55, -3.3, 1.0], ["O", -0.77, -3.39, -0.65], ["Zr", -2.78, 0.04, -2.2], ["Zr", 0.56, 3.39, 0.97], ["O", -0.77, 3.43, -0.68], ["O", 2.64, 0.05, 2.58], ["O", -2.88, -2.08, 0.99]], "+1, not settled": [["O", 1.36, 0.79, 0.01], ["O", -0.6, -0.39, 1.44], ["O", -0.56, -0.41, -1.46], ["O", 0.66, -2.48, 0.03], ["O", -2.18, 1.76, -0.74], ["O", -1.19, 2.21, -1.53], ["Zr", -0.71, -2.51, -1.59], ["Zr", -0.71, -2.51, 1.65], ["O", -0.71, 2.37, 1.89], ["Zr", 2.65, 0.93, 1.65], ["Zr", 2.72, 0.92, -1.57], ["O", -2.05, -2.58, 0.03], ["Hf", -0.73, 0.88, 3.1], ["O", 2.72, -1.19, 1.65], ["O", 2.76, -1.19, -1.6], ["Hf", -0.7, 0.74, -3.25]], "-2, not settled": [["O", 1.41, 0.71, 0.0], ["O", -0.5, -0.49, 1.47], ["O", -0.5, -0.49, -1.46], ["O", 0.72, -2.61, 0.0], ["O", -2.83, 0.86, 0.0], ["O", -0.62, 2.31, 1.91], ["O", -0.62, 2.31, -1.91], ["Zr", -0.65, -2.59, 1.62], ["Zr", -0.65, -2.59, -1.62], ["O", -2.0, -2.62, 0.0], ["Zr", 2.75, 0.84, 1.62], ["Zr", 2.75, 0.84, -1.62], ["Hf", -0.64, 0.81, -3.16], ["Hf", -0.64, 0.81, 3.16], ["O", 2.79, -1.28, 1.61], ["O", 2.79, -1.28, -1.61]]}}}, "notes": {"on all the methods": ["Charges from +2 to −2 were calculated, in a supercell of 72 atoms whose images lie 9.7 Å apart. There, at one mean-value k-point, away from Γ, VASP relaxed 70 defect structures with PBEsol, and then, with r²SCAN, the best at each charge that the defect held. A relaxation stops, often at its first step in the second functional, once it is predicted to gain under 4 meV more in the first or 8 meV in the second (16 after its first step), and that gain is counted. One that runs out of steps may have up to 50 meV left. The size correction (after Kumagai and Oba) uses a static permittivity of 27 to 32 by axis. Of the structures in PBEsol, 40 began from random distortions, at charges of +2, +1, 0 and −2, and 34 of these came to no usable end. Where PBEsol left other forms near the best there, the lowest few were relaxed in r²SCAN too. Last, three in PBEsol began from the best structure of a nearby charge. That stage, with its finds carried to nearby charges, lowered the first supercell's own state by 0.20 eV at +2 and 0.09 eV at +1. Since the first supercell's size can decide between close structures, one more of them, at a charge of +1, was relaxed in r²SCAN in a larger one too. No clearly lower state came of that.", "This Be has no valence electron left to give once the defect's charge is −2, so at +2 the further holes are on the host's atoms.", "Only the nearest neighbours are listed, so longer bonds may be left out.", "Every value leaves out spin–orbit coupling, which in r²SCAN hardly changes the host's gap.", "The host was relaxed with its symmetry kept. On a coarser k-mesh that both codes took, VASP's gap with the supercell's PAW files differs from our DFT code's in HSE06 by −0.014 eV (−0.3%), and in DD-RSH-CAM by −0.007 eV (−0.1%).", "DD-RSH-CAM's share of exact exchange comes from the electronic permittivity in r²SCAN, and wasn't made self-consistent. Fitted to the screening in the random-phase approximation on r²SCAN's bands, its inverse range is 1.44 Å⁻¹.", "The search can still miss a lower structure. In 91 settled defects of a random sample, twelve further random starting structures at each charge that they held lowered the least energy at some Fermi level by over 0.1 eV in 11, in r²SCAN's first supercell. The median of those falls was 0.4 eV (17% of the gap), and the largest 1.9 eV. Counting unstable charges too, 27 of 424 states fell by over 0.1 eV. This record's values include no such further random structures.", "At a charge of +2 and +1, the stage with random starts replaced the search's earlier state, for a gain of under 0.5 eV. That earlier state may not have gone on to any larger supercell or hybrid, where it could be the lower. ", "To scale any error here, 0.1 eV is 1.9% of this crystal's gap in HSE06. The tests and other runs of ours that the methods' notes cite mostly used earlier builds of the programs."], "on r²SCAN": ["Aligned by the mean electrostatic potential, HSE06's valence-band top lies 0.70 eV below r²SCAN's, and its conduction-band bottom 0.42 eV above r²SCAN's, whose gap is 4.17 eV with the supercell's settings. Unless it is said below, a deep level stays put while those edges move, so its depth changes by that edge's shift.", "With r²SCAN, VASP also relaxed the states that are stable or nearly so in a larger supercell, of 144 atoms whose images lie 13.7 Å apart, and corrected them likewise. That changed their energies by +0.07 eV at +2, +0.04 eV at +1, +0.06 eV at 0, −0.03 eV at −1 with the hole trapped and −0.02 eV at −2. The results include those changes, while the structures and the relaxation that follows a capture are the first cell's. Any other charge takes the change of the nearest one that was repeated without a trapped carrier. Counting from the valence-band top, the first cell alone gave (+2/+1) at 1.04 eV; (+1/−2) at 1.06 eV. Not all of that is settled.", "At a charge of −2, it has 3 O at 1.58 to 1.62 Å, where Hf had 6 O at 2.09 Å (of which 3 O are now 2.96 to 3.06 Å away), and lies 1.1 Å off the site. At a charge of +1, with one unpaired electron and 88% of the atoms' spin on two O, it has 3 O at 1.57 to 1.62 Å, where Hf had 6 O at 2.09 Å (of which 3 O are now 2.90 to 3.11 Å away), and lies 1.2 Å off the site, and one O atom has moved 1.3 Å off its site, and two O have formed a bond of 1.34 Å. At a charge of +2, it has 4 O at 1.59 to 1.76 Å, where Hf had 6 O at 2.09 Å (of which 2 O are now 2.59 to 2.68 Å away), and lies 0.8 Å off the site, and one O atom has moved 1.8 Å towards the defect's site, and two O have formed a bond of 1.44 Å.", "At a charge of 0 it or the atoms near it can rearrange, but the best such structure that was found misses being stable by 0.48 eV where it comes nearest: it has 4 O at 1.63 to 1.74 Å, where Hf had 6 O at 2.09 Å (of which 2 O are now 2.62 to 2.81 Å away), and lies 0.7 Å off the site, and one O atom has moved 1.4 Å towards the defect's site, and two O have formed a bond of 1.49 Å.", "These energies put the crystal 53 meV per atom above its competing phases of other formulas, so it is taken as level with them, which narrows the chemical potentials' range or fixes them.", "The following capture's numbers are only for information, and aren't settled, since the energy of one of its two charges isn't. At a charge of +1 the defect can capture an electron from the conduction-band bottom, which frees 3.78 eV. The atoms then move, by 10.7 amu^½ Å in mass-weighted distance, and give 1.69 eV to phonons, so the emission peaks at 2.09 eV. Of that relaxation, 0.35 eV is the correction for the cell's size, mostly for the ions' polarisation beyond it. The motion and its forces are only those within the cell. By the forces that set off that motion, the phonons' mean energy is 75 meV, and so the Huang–Rhys factor is 22. That makes the band 0.84 eV wide at half its height in the cold, and 0.89 eV at 300 K. The two states' parabolas cross 0.64 eV up, which is the classical barrier to capture without light. Any error in HSE06's gap passes into these energies. This capture is at the level (+1/0), 1.52 eV above the valence-band top and 3.78 eV below the conduction-band bottom. That isn't among the levels above, since the state at a charge of 0 misses being stable by 0.48 eV where it comes nearest. In that state, it has 4 O at 1.63 to 1.74 Å, where Hf had 6 O at 2.09 Å (of which 2 O are now 2.62 to 2.81 Å away), and lies 0.7 Å off the site, and one O atom has moved 1.4 Å towards the defect's site, and two O have formed a bond of 1.49 Å.", "The closed shell at a charge of 0 came out unstable beside a stable open one, from whose structure it may not have been started. So a lower form or spin of it may have been missed, and its energy and levels aren't settled.", "These numbers aren't settled, and are only for information. The charges that came out stable are +2, +1 and −2. With the Fermi level at the valence-band top, the formation energy came out at 5.34 eV at a charge of 0. Counted from the valence-band top, the runs put the level (+1/−2) at 1.04 eV.", "With the Fermi level at the valence-band top, the formation energy is 5.96 eV at a charge of −1. By these runs that charge is never stable.", "O₂ is taken as no richer than at 1000 K and 1 bar, and all else is at 0 K. With the Fermi level less than 1.82 eV below the conduction-band bottom its energy is below zero, so it would form until it had pushed the Fermi level back. No growth is in equilibrium with so unstable a crystal. ", "HSE06 often makes so wide a gap too narrow, by a few tenths of an eV or, in the widest, by over 2 eV, so levels may lie further from one edge or both than is given, and one just inside the true gap may be missed. The edges' error also passes into the formation energies of charged states, and of those with a shallow or localised carrier.", "At a charge of +2, some of the holes are in a bond between the host's own O atoms. In r²SCAN the lowest such bond that we found in the perfect crystal, calculated likewise, has its own level (+2/0) 0.01 eV above the valence-band top. The perfect crystal wasn't tried with several such bonds, which may attract each other, so a level at which a second one forms may still be the host's.", "The chemical potentials rest on energies at 0 K in r²SCAN, by our DFT code, of the elements, the host and any competing phases, each relaxed within its symmetry and searched for lower magnetic states in small cells. Those phases were picked from lists of known and predicted crystals by earlier calculations and learned potentials' estimates, so one may have been missed. Unmeasured cells that seem to be only the host with a little of the guest weren't counted.", "Between the charges +2 and +1 this Be's Bader charge changes by only 0.01 e, so the carriers that make that difference probably lie mostly on the host's atoms.", "Between the charges +1 and −2 this Be's Bader charge changes by only 0.01 e, so the carriers that make that difference probably lie mostly on the host's atoms."], "on HSE06": ["Our DFT code then relaxed the perfect cell and five of the defect's structures in HSE06, on the same lattice. The perfect cell's atoms moved by up to 0.01 Å, which gained 0.09 eV, and the defect's structures were given the same moves beforehand. The valence-band top and the gap of 5.36 eV are HSE06's by our DFT code for the crystal's own cell, whose atoms were relaxed likewise, but on a k-mesh and with its symmetry kept. That widened the gap by 0.06 eV.", "The study in r²SCAN has these doubts. The closed shell at a charge of 0 came out unstable beside a stable open one, from whose structure it may not have been started. So a lower form or spin of it may have been missed, and its energy and levels aren't settled. The hybrid started only from its structures, so a level beside a charge of 0 isn't settled here either.", "At each structure's end our DFT code searched for a lower electronic state, with the net spin free. The atoms were held in that search, so it can miss a state that is lower only once they have moved. For the states that count it found none more than 0.03 eV lower.", "With r²SCAN, VASP also relaxed the states that are stable or nearly so in a larger supercell, of 144 atoms whose images lie 13.7 Å apart, and corrected them likewise. That changed their energies by +0.07 eV at +2, +0.04 eV at +1, +0.06 eV at 0, −0.03 eV at −1 and −0.02 eV at −2. HSE06 wasn't run in that cell, and its energies at those charges are given the same changes. Any other charge takes the change of the nearest one that was repeated without a trapped carrier. Where its own hole is spread and not trapped, that state takes the change of the one without it.", "As the Fermi level rises through the gap, the defect's charge seems to go from +2 to +1, then −2. (+2/+1) lies 1.12 eV above the valence-band top and 4.24 eV below the conduction-band bottom. (+1/−2) isn't settled, and came out 1.21 eV above the valence-band top and 4.14 eV below the conduction-band bottom. It takes more than one electron at once (negative U), and there the charge 0 lies 0.48 eV higher and −1 lies 0.36 eV higher.", "Counting from the valence-band top, the study from r²SCAN's energies, in HSE06's gap of 5.30 eV on r²SCAN's structure, has (+2/+1) at 1.01 eV; (+1/−2) at 1.04 eV. Not all of that study's levels are settled.", "At a charge of −2, it has 3 O at 1.59 to 1.62 Å, where Hf had 6 O at 2.10 Å (of which 3 O are now 2.99 to 3.05 Å away), and lies 1.1 Å off the site. At a charge of +1, with one unpaired electron and 91% of the atoms' spin on two O, it has 3 O at 1.57 to 1.61 Å, where Hf had 6 O at 2.10 Å (of which 3 O are now 2.91 to 3.14 Å away), and lies 1.2 Å off the site, and one O atom has moved 1.3 Å off its site, and two O have formed a bond of 1.30 Å. At a charge of +2, it has 4 O at 1.58 to 1.76 Å, where Hf had 6 O at 2.10 Å (of which 2 O are now 2.56 to 2.66 Å away), and lies 0.8 Å off the site, and one O atom has moved 1.8 Å towards the defect's site, and two O have formed a bond of 1.40 Å.", "At a charge of 0 it can rearrange, but the best such structure that was found misses being stable by 0.48 eV where it comes nearest: it has 4 O at 1.62 to 1.73 Å, where Hf had 6 O at 2.10 Å (of which 2 O are now 2.58 to 2.86 Å away), and lies 0.7 Å off the site, and one O atom has moved 1.4 Å towards the defect's site, and two O have formed a bond of 1.45 Å.", "The defect's own relaxation in HSE06 gained 0.13 eV at +2, 0.08 eV at +1, 0.06 eV at 0, 0.03 eV at −1 and 0.02 eV at −2.", "The following capture's numbers are only for information, and aren't settled, since one of its two states isn't counted as stable. At a charge of +1 the defect can capture an electron from the conduction-band bottom, which frees 3.66 eV. The atoms then move, by 10.7 amu^½ Å in mass-weighted distance, and give 1.89 eV to phonons, so the emission peaks at 1.77 eV. Of that relaxation, 0.36 eV is the correction for the cell's size, mostly for the ions' polarisation beyond it. The motion and its forces are only those within the cell. By the forces that set off that motion, the phonons' mean energy is 87 meV, and so the Huang–Rhys factor is 22. That makes the band 0.96 eV wide at half its height in the cold, and 0.99 eV at 300 K. The two states' parabolas cross 0.41 eV up, which is the classical barrier to capture without light. Any error in HSE06's gap passes into these energies. This capture is at the level (+1/0), 1.69 eV above the valence-band top and 3.66 eV below the conduction-band bottom. That isn't among the levels above, since the state at a charge of 0 misses being stable by 0.48 eV where it comes nearest. In that state, it has 4 O at 1.62 to 1.73 Å, where Hf had 6 O at 2.10 Å (of which 2 O are now 2.58 to 2.86 Å away), and lies 0.7 Å off the site, and one O atom has moved 1.4 Å towards the defect's site, and two O have formed a bond of 1.45 Å.", "HSE06 often makes so wide a gap too narrow, by a few tenths of an eV or, in the widest, by over 2 eV, so levels may lie further from one edge or both than is given, and one just inside the true gap may be missed.", "The search can miss holes that are trapped on separate anions, and the hybrid was given a further start for them only where its notes say so, on one choice of atoms. So a state with several holes may lie lower than any here, by some tenths of an eV or more, which would move or add levels on the valence band's side.", "At a charge of +2, some of the holes are in a bond between the host's own O atoms. In HSE06 the lowest such bond that we found in the perfect crystal, calculated likewise, has its own level (+2/0) 0.17 eV above the valence-band top. The perfect crystal wasn't tried with several such bonds, which may attract each other, so a level at which a second one forms may still be the host's."], "on DD-RSH-CAM": ["Our DFT code then relaxed the perfect cell and five of the defect's structures in DD-RSH-CAM, on the same lattice. The perfect cell's atoms moved by up to 0.02 Å, which gained 0.13 eV, and the defect's structures were given the same moves beforehand. The valence-band top and the gap of 6.52 eV are DD-RSH-CAM's by our DFT code for the crystal's own cell, whose atoms were relaxed likewise, but on a k-mesh and with its symmetry kept. That widened the gap by 0.09 eV. DD-RSH-CAM's share of exact exchange falls from 100% at short range to 22% at long range, which is the inverse of the crystal's electronic permittivity, and is half way between at 0.3 Å. Where a band edge is made of d levels whose shell isn't full, DD-RSH-CAM's gap can be far too wide: by 1 to 3 eV in the monoxides from MnO to NiO (Liu et al., 2020, J. Phys.: Condens. Matter 32, 015502). In our tests it is 0.7 eV too wide in TiO₂, whose shell is empty, and in LiCoO₂, whose cobalt has no moment, it is 6.5 eV where HSE06 gives 4.2.", "The study in r²SCAN has these doubts. The closed shell at a charge of 0 came out unstable beside a stable open one, from whose structure it may not have been started. So a lower form or spin of it may have been missed, and its energy and levels aren't settled. The hybrid started only from its structures, so a level beside a charge of 0 isn't settled here either.", "At each structure's end our DFT code searched for a lower electronic state, with the net spin free. The atoms were held in that search, so it can miss a state that is lower only once they have moved. For the states that count it found none more than 0.03 eV lower.", "With r²SCAN, VASP also relaxed the states that are stable or nearly so in a larger supercell, of 144 atoms whose images lie 13.7 Å apart, and corrected them likewise. That changed their energies by +0.07 eV at +2, +0.04 eV at +1, +0.06 eV at 0, −0.03 eV at −1 and −0.02 eV at −2. DD-RSH-CAM wasn't run in that cell, and its energies at those charges are given the same changes. Any other charge takes the change of the nearest one that was repeated without a trapped carrier. Where its own hole is spread and not trapped, that state takes the change of the one without it.", "As the Fermi level rises through the gap, the defect's charge seems to go from +2 to +1, then −2. (+2/+1) lies 1.79 eV above the valence-band top and 4.73 eV below the conduction-band bottom. (+1/−2) isn't settled, and came out 2.02 eV above the valence-band top and 4.50 eV below the conduction-band bottom. It takes more than one electron at once (negative U), and there the charge 0 lies 0.54 eV higher and −1 lies 0.12 eV higher.", "Counting from the valence-band top, the study from r²SCAN's energies, in HSE06's gap of 5.3 eV, has (+2/+1) at 1.01 eV; (+1/−2) at 1.04 eV. That puts (+2/+1) 4.28 eV and (+1/−2) 4.26 eV below HSE06's conduction-band bottom. Not all of that study's levels are settled.", "At a charge of −2, it has 3 O at 1.59 to 1.62 Å, where Hf had 6 O at 2.10 Å (of which 3 O are now 3.04 to 3.09 Å away), and lies 1.1 Å off the site. At a charge of +1, with one unpaired electron and 93% of the atoms' spin on two O, it has 3 O at 1.57 to 1.61 Å, where Hf had 6 O at 2.10 Å (of which 3 O are now 2.93 to 3.18 Å away), and lies 1.2 Å off the site, and one O atom has moved 1.4 Å off its site, and two O have formed a bond of 1.29 Å. At a charge of +2, it has 4 O at 1.58 to 1.76 Å, where Hf had 6 O at 2.10 Å (of which 2 O are now 2.57 to 2.66 Å away), and lies 0.9 Å off the site, and one O atom has moved 1.8 Å towards the defect's site, and two O have formed a bond of 1.38 Å.", "At a charge of 0 it can rearrange, but the best such structure that was found misses being stable by 0.54 eV where it comes nearest: it has 4 O at 1.62 to 1.73 Å, where Hf had 6 O at 2.10 Å (of which 2 O are now 2.60 to 2.89 Å away), and lies 0.7 Å off the site, and one O atom has moved 1.4 Å towards the defect's site, and two O have formed a bond of 1.43 Å.", "The defect's own relaxation in DD-RSH-CAM gained 0.25 eV at +2, 0.16 eV at +1, 0.10 eV at 0, 0.07 eV at −1 and 0.04 eV at −2.", "The following capture's numbers are only for information, and aren't settled, since one of its two states isn't counted as stable. At a charge of −1 the defect can capture an electron from the conduction-band bottom, which frees 4.63 eV. The atoms then move, by 3.8 amu^½ Å in mass-weighted distance, and give 1.85 eV to phonons, so the emission peaks at 2.78 eV. Of that relaxation, 0.38 eV is the correction for the cell's size, mostly for the ions' polarisation beyond it. The motion and its forces are only those within the cell. By the forces that set off that motion, the phonons' mean energy is 50 meV, and so the Huang–Rhys factor is 37. That makes the band 0.71 eV wide at half its height in the cold, and 0.83 eV at 300 K. The two states' parabolas cross 1.0 eV up, which is the classical barrier to capture without light. Any error in DD-RSH-CAM's gap passes into these energies. This capture is at the level (−1/−2), 1.90 eV above the valence-band top and 4.63 eV below the conduction-band bottom. That isn't among the levels above, since the state at a charge of −1 misses being stable by 0.12 eV where it comes nearest. In that state, with one unpaired electron and 87% of the atoms' spin on one O, it has 3 O at 1.58 to 1.62 Å, where Hf had 6 O at 2.10 Å (of which 3 O are now 3.06 to 3.09 Å away), and lies 1.1 Å off the site.", "The search can miss holes that are trapped on separate anions, and the hybrid was given a further start for them only where its notes say so, on one choice of atoms. So a state with several holes may lie lower than any here, by some tenths of an eV or more, which would move or add levels on the valence band's side.", "At a charge of +2, some of the holes are in a bond between the host's own O atoms. In DD-RSH-CAM the lowest such bond that we found in the perfect crystal, calculated likewise, has its own level (+2/0) 0.93 eV above the valence-band top. The perfect crystal wasn't tried with several such bonds, which may attract each other, so a level at which a second one forms may still be the host's."]}, "run_times": ["HSE06 single point, with a search for lower states, in our DFT code, 2 runs (72 atoms): 394 to 493 s each on 8 vCPUs (AMD EPYC, Intel Xeon).", "HSE06 relaxation, with a search for lower states, in our DFT code, 7 runs (72 atoms): 308 to 6,203 s each on 8 vCPUs (AMD EPYC, Intel Xeon).", "HSE06 band edges of the host in our DFT code (6 atoms): 9 s on 16 vCPUs (AMD EPYC).", "HSE06 relaxation of the host's own cell in our DFT code (6 atoms): 38 s on 8 vCPUs (Intel Xeon).", "HSE06 band edges of the host in our DFT code (6 atoms): 15 s on 8 vCPUs (AMD EPYC).", "DD-RSH-CAM single point, with a search for lower states, in our DFT code, 2 runs (72 atoms): 762 to 1,027 s each on 8 vCPUs (AMD EPYC, Intel Xeon).", "DD-RSH-CAM relaxation, with a search for lower states, in our DFT code, 6 runs (72 atoms): 475 to 3,347 s each on 8 vCPUs (AMD EPYC, Intel Xeon).", "DD-RSH-CAM band edges of the host in our DFT code (6 atoms): 15 s on 16 vCPUs (AMD EPYC).", "DD-RSH-CAM relaxation of the host's own cell in our DFT code (6 atoms): 37 s on 8 vCPUs (AMD EPYC).", "DD-RSH-CAM band edges of the host in our DFT code (6 atoms): 45 s on 8 vCPUs (Intel Xeon).", "HSE06 single point of a reference in our DFT code, 2 runs (2 atoms): 10 to 61 s each on 8 vCPUs (AMD EPYC).", "r²SCAN single point, with a search for lower states, in our DFT code, 4 runs (72 atoms): 51 to 237 s each on 8 vCPUs (AMD EPYC, Intel Xeon).", "r²SCAN single point of a reference in our DFT code, 2 runs (2 atoms): 3 to 7 s each on 8 vCPUs (AMD EPYC).", "G₀W₀ of the host in our DFT code (6 atoms): 7 s on 16 vCPUs (AMD EPYC).", "G₀W₀ of a doped supercell in our DFT code (72 atoms): 253 s on 16 vCPUs (Intel Xeon)."]}